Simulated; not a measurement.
{"formula": "Ti2Co2Zn", "space_group": "P4/mbm", "property": "altermagnetism and spin splitting", "method": {"name": "r²SCAN", "program": "The DFT code and BoltzTraP2 26.3.1", "known_error": "Its classing of a given order agreed with a second analysis for all 137 antiferromagnets in our tests, and r²SCAN overstated the largest splitting by 40% in the one metal that we set against photoemission (Yang et al., arXiv:2405.12575)."}, "notes": ["The remaining notes are on the crystal's structure and ground state.", "r²SCAN puts the magnetic metals Cr, Fe and Co too low in energy beside many of their compounds, so one that has been made can seem unstable, most of all where that element is among its competing phases.", "r²SCAN can give a metal moments that are too large, or that the real one lacks, and can choose the wrong order."], "values": {"is_altermagnet": true, "largest_spin_moment_within_a_sphere_μB": 0.74, "wave_type": "d", "mean_splitting_in_the_top_1_eV_of_filled_states_eV": 0.056, "mean_splitting_in_the_bottom_1_eV_of_empty_states_eV": 0.057, "largest_splitting_in_those_filled_states_eV": 0.422, "largest_spin_polarisation_of_a_current_percent": 21, "is_clearly_below_other_sorts_of_order": null, "best_other_order_less_best_altermagnet_meV_per_magnetic_atom": 6.2}, "structure": {"cell": {"a": 6.807, "c": 2.908}, "sites": [["Ti", "4g", 0.1623, 0.6623, 0], ["Co", "4h", 0.3635, 0.8635, 0.5], ["Zn", "2b", 0, 0, 0.5]], "relaxed_in": "r²SCAN", "starting_structure": "a calculated one from the Alexandria database"}, "ground_state": {"method": "r²SCAN", "program": "dft", "energy_above_hull_meV_per_atom": 143, "magnetic_order": "antiferromagnetic"}, "notes_on_the_results": {"notes": ["In the calculated order, spins are parallel out to 2.91 Å, and opposed in all of the Co–Co pairs at 3.74 Å and in none at 3.92 Å. The real crystal's pattern can be another.", "It is an altermagnet, of d-wave type. No translation or inversion takes one spin's atoms to the other's, but a fourfold rotation does. So the two spins' bands are split, with a sign that changes across two surfaces through Γ. Of the orders that were searched, the best that isn't an altermagnet lies 6.2 meV per Co higher. That compares the best order of each sort on the structure and k-points of the search's rougher runs, and so leaves out what each gains by relaxing. An order that alternates from cell to cell is no altermagnet. For each of the 5 distinct ways to double the cell, the one that is most like this order was also run, with no atom moved from this order's own relaxed structure. The lowest of those, which alternates across the (100) planes, lies 6.3 meV per Co higher. The energy that is given for the best other order counts the lowest of the doubled cells too.", "The splittings leave out spin–orbit coupling, and are between each band and the same band of the other spin at its k-point. A mean splitting is over a mesh of 1,009 k-points that is skewed to keep off the planes where symmetry allows no splitting. The largest splitting found in the top 1 eV of the filled states is 0.42 eV, between −0.39 and +0.04 eV from the Fermi level, at a point near k = (0.18, 0.17, 0.18). Bands are paired in order of energy, which understates a splitting where they cross. By BoltzTraP2, at 300 K and with one relaxation time for both spins, a current is polarised by up to 21%, one way along [1 1 0] and the other way along [1 −1 0]. Here k is in the reciprocal axes of the conventional cell."]}, "run_times": {"this_property": ["r²SCAN single point with band energies (10 atoms, 600 k-points, bands at 504 k-points, spin-polarised): 41 s on 16 vCPUs (Intel Xeon).", "BoltzTraP2, band interpolation and Boltzmann transport for one spin (10 atoms, 8 bands, 256 irreducible k-points): 3 s on 16 vCPUs (AMD EPYC).", "r²SCAN single point (10 atoms, 320 k-points, spin-polarised): 50 s on 4 vCPUs (Intel Xeon).", "r²SCAN single point, 8 runs (20 atoms, 160 k-points, spin-polarised): 21 to 62 s each on 16 vCPUs, summing to 5.5 min.", "Together these used 1.7 vCPU-hours."]}}